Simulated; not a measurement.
{"formula": "CaZr(SO4)3", "space_group": "R3c", "property": "second-order optical susceptibility", "method": {"name": "r²SCAN perturbation theory to third order, for the electrons at low frequency with the ions held", "program": "The DFT code, with our own scripts for the figures over directions", "known_error": "In our tests on 17 crystals with gaps over 1.5 eV in r²SCAN, a main entry was typically 15% from the one measured with infrared light and at worst 3 times it, in NaNO₂, and small entries were far rougher."}, "notes": ["The response has local fields but no excitons, and keeps r²SCAN's own gap, which is about 4.7 eV on its k-mesh, though a mesh can miss the band edges.", "d is half of χ⁽²⁾, in Voigt's notation with x along a and z along c. Symmetry, and Kleinman's at low frequency, gives the entries that aren't listed, and all change sign in the inverted crystal.", "A powder's d is Kurtz and Perry's root mean square over orientations, which ignores phase matching. The largest d is a size, without its sign.", "Miller's ratio is the powder's d over the cube of the mean linear susceptibility.", "The remaining notes are on the crystal's structure and ground state.", "The gap in r²SCAN is typically 20 to 30% too narrow, by our tests."], "values": {"powder_d_pm_per_V": 0.88, "largest_d_with_pump_and_harmonic_polarised_alike_pm_per_V": 1.31, "light_polarised_for_that_d": "at θ = 68° from z and φ = −30° from x", "d_pm_per_V": {"d22": 0.88, "d33": -0.73, "d31": 0.67}, "refractive_indices_for_light_polarised": {"across c": 1.575, "along c": 1.57}, "miller_ratio_pm_per_V": 0.275}, "structure": {"cell": {"a": 8.993, "c": 23.618}, "sites": [["Ca", "6a", 0, 0, -0.0044], ["Zr", "6a", 0, 0, 0.2075], ["S", "18b", 0.0682, 0.3731, 0.2728], ["O", "18b", 0.0283, 0.2073, 0.5582], ["O", "18b", 0.0747, 0.2132, 0.2585], ["O", "18b", 0.0958, 0.4373, 0.6237], ["O", "18b", 0.1906, 0.4527, 0.3218]], "relaxed_in": "r²SCAN", "starting_structure": "a calculated one from the Materials Project"}, "ground_state": {"method": "r²SCAN", "program": "dft", "energy_above_hull_meV_per_atom": 2, "magnetic_order": "none"}, "run_times": {"this_property": ["r²SCAN DFPT Raman tensors and χ⁽²⁾ with their ground state (34 atoms, 2×2×2 k-mesh, further k-points of its own for the field's response): 2.9 min on 16 vCPUs (Intel Xeon)."]}}